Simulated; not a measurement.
{"formula": "Rb3Sc2PaS6", "space_group": "C2/m", "property": "band gap", "method": {"name": "HSE06, without phonons or spin–orbit coupling", "program": "dft", "known_error": "In our tests HSE06 left no gap in two magnets that are measured to have one of about 1 eV or more."}, "notes": ["The calculation keeps the crystal's symmetry, so it could miss a gap that needs orbitals or charges to order, or atoms to pair.", "The remaining notes are on the crystal's structure and ground state.", "Few compounds of Pa have been made, so a missing competing phase is likelier than usual.", "A partly filled 5f shell has several states in r²SCAN, and a calculation can end in one that is up to 0.1 eV per atom above the lowest, with another gap and another ranking of the magnetic orders.", "r²SCAN puts the filled 5f levels of protactinium too high and the empty ones too low, which can close a gap.", "r²SCAN+rVV10 can give a metal moments that are too large, or that the real one lacks, and can choose the wrong order."], "caution": "The crystal's structure or ground state is in some doubt; see the notes after the results.", "values": {"band_gap_eV": 0.0}, "structure": {"cell": {"a": 6.774, "b": 11.733, "c": 7.94, "beta": 106.54}, "sites": [["Rb", "2a", 0, 0, 0], ["Rb", "4g", 0, 0.3349, 0], ["Sc", "4h", 0, 0.1668, 0.5], ["Pa", "2d", 0, 0.5, 0.5], ["S", "4i", 0.2188, 0, 0.6897], ["S", "8j", 0.2357, 0.3278, 0.6903]], "relaxed_in": "r²SCAN+rVV10", "starting_structure": "a calculated one from the Alexandria database"}, "ground_state": {"method": "r²SCAN+rVV10", "program": "dft", "energy_above_hull_meV_per_atom": 29, "band_gap_eV": 0.0, "band_gap_with_spin_orbit_eV": 0.0, "magnetic_order": "antiferromagnetic"}, "notes_on_the_results": {"notes": ["The remaining notes are on the crystal's structure and ground state.", "The ground state's moments on protactinium are the spins alone, without the orbital moments that spin–orbit coupling brings. The real moments on protactinium, and their order, may be quite different, or they may vanish."]}, "run_times": {"this_property": ["HSE06 single point with band energies, 2 runs (24 atoms, 30 k-points, bands at 9 k-points, spin-polarised): 85 to 96 min each on 32 vCPUs (Intel Xeon).", "PBEsol+U single point, 3 runs (24 atoms, 9 k-points, spin-polarised): 33 s to 2.3 min each on 4 vCPUs (Intel Xeon), summing to 3.4 min.", "PBEsol+U search for the lowest filling of the orbitals (24 atoms, 9 k-points, spin-polarised, light settings): 3.0 min on 4 vCPUs (Intel Xeon).", "Together these used 97 vCPU-hours."]}}